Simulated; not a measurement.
{"material": "Cu(111) on MgF₂(100) (rutile structure)", "family": "metal films on oxides and halides", "design": {"metal": "Cu(111)", "substrate": "MgF2(100)"}, "interface": "Cu(111) on MgF₂(100) (rutile structure)", "metal_structure": "fcc", "model": "A clean film on a clean face, at 0 K. It is strained to a common cell with at least six of its atoms to a layer, and never to a smaller one or a multiple of that, even where the two lattices match, so it usually meets the face at many different sites. The work of adhesion is the work to part them, or twice the metal's surface energy if that is less. The contact angle follows from it by the Young–Dupré equation.", "method": "r²SCAN+rVV10 with PAW at 450 eV, in the DFT code. The learned potential PET-MAD searched for the face's reconstruction and the film's placing, and DFT relaxed the lowest that it found, with the ceramic's lower half held and the film's outer layers rigid. There is no dipole correction. Each material's crystal and surface energy, and an insulator's band edges, were calculated once beforehand, and aren't among this design's timed runs.", "check_against_measurements": {"summary": "The work of adhesion was compared with published wetting, mostly read at second hand (Harding 1970, Ogino 1973, Li 1992, Gladkikh 2015, and others). Nearly all is of liquid drops, whose works were divided by 0.78, the median ratio of the liquids' measured tensions to the calculated surface energies. On 46 pairs, changes were 0.73 J/m² off, against 0.84 for predicting none, but changes of substrate alone were no better than predicting none, and Fe, Co and Ni on silica came out about 1 J/m² too low. So the least change is supported only for a change of metal. A single contact angle, fitted to all pairs, does better, at 0.60. Pairs that reacted in the laboratory were left out, though some are allowed here, such as Ti on MgO. The angle was not scored, and the height and the barrier are unchecked. Three pairs that were found later, on Y₂O₃ and BaTiO₃, were missed by 0.4 to 0.6 J/m², and leave those figures nearly as they are. Only 16 of the listed crystals were compared, so the rest are unchecked, as are films of Sb, Bi and compounds.", "properties": {"work of adhesion": {"bar": "missed, with an error in a change of 0.73 J/m² where at most 0.45 was allowed, and 73% of signs right where 80% were needed", "least_change_taken_as_resolved": "0.8 J/m²"}}, "failed": {"a work of adhesion's change between two substrates": "an error in a change of 0.68 J/m², against a bar of 0.45 and 0.60 for predicting no change"}}, "work_of_adhesion_J_per_m2": 0.37, "work_to_part_J_per_m2": 0.37, "work_to_part_before_sides_relax_J_per_m2": 0.41, "work_to_part_by_PET_MAD_J_per_m2": 0.17, "given_back_as_sides_relax_J_per_m2": {"film": 0.01, "ceramic": 0.04}, "contact_angle_degrees": 143, "metal_surface_energy_J_per_m2": 1.85, "ceramic_surface_energy_mean_of_both_faces_J_per_m2": 1.01, "first_layer_above_highest_ceramic_atom_angstrom": 2.37, "first_layer_to_nearest_ceramic_atom": {"Cu–F": {"least_angstrom": 2.37, "mean_angstrom": 2.87, "film_atoms": 15, "film_atoms_near_the_least": 6, "near_means_within_angstrom": 0.35}, "Cu–Mg": {"least_angstrom": 3.3, "mean_angstrom": 3.62, "film_atoms": 15, "film_atoms_near_the_least": 9, "near_means_within_angstrom": 0.35}}, "in_the_top_angstrom_of_a_cell_of_the_bare_face": "1 F and 1 Mg", "area_angstrom2": 83.9, "film_principal_strains": [0.0298, -0.0104], "angle_as_laid_between_film_shortest_in_plane_bond_and_face_shortest_repeat_degrees": 14.2, "k_mesh": [3, 3, 1], "electron_barrier_with_HSE06_edges_eV": 2.75, "ceramic_HSE06_gap_on_its_mesh_eV": 9.54, "barrier_range_over_the_middle_atoms_eV": 0.1, "barrier_definition": "The bulk's HSE06 conduction edge, lined up on the electrostatic potential at the slab's middle atoms, less the slab's r²SCAN+rVV10 Fermi level. The range is the span of those atoms' line-ups. That span is between single sites of a thin, relaxed slab, and isn't the mean's error. In 173 test designs the innermost atoms alone moved the mean by at most about 0.25 eV.", "bulk_HSE06_and_r2SCAN_edges_seconds_on_16_CPUs": 7, "structure_relaxed_by_PET_MAD": {"cell_angstrom": [[0.0, 9.115, 0.0], [-9.209, 0.0, 0.0], [0.0, 0.0, 28.306]], "elements": ["F", "F", "F", "F", "F", "F", "Mg", "Mg", "Mg", "Mg", "Mg", "Mg", "F", "F", "F", "F", "F", "F", "F", "F", "F", "F", "F", "F", "Mg", "Mg", "Mg", "Mg", "Mg", "Mg", "F", "F", "F", "F", "F", "F", "F", "F", "F", "F", "F", "F", "Mg", "Mg", "Mg", "Mg", "Mg", "Mg", "F", "F", "F", "F", "F", "F", "F", "F", "F", "F", "F", "F", "Mg", "Mg", "Mg", "Mg", "Mg", "Mg", "F", "F", "F", "F", "F", "F", "Cu", "Cu", "Cu", "Cu", "Cu", "Cu", "Cu", "Cu", "Cu", "Cu", "Cu", "Cu", "Cu", "Cu", "Cu", "Cu", "Cu", "Cu", "Cu", "Cu", "Cu", "Cu", "Cu", "Cu", "Cu", "Cu", "Cu", "Cu", "Cu", "Cu", "Cu", "Cu", "Cu", "Cu", "Cu", "Cu", "Cu", "Cu", "Cu", "Cu", "Cu", "Cu", "Cu", "Cu", "Cu", "Cu", "Cu", "Cu", "Cu", "Cu", "Cu", "Cu", "Cu", "Cu", "Cu", "Cu", "Cu", "Cu", "Cu", "Cu"], "positions_angstrom": [[-2.977, 9.112, 5.5], [-7.582, 9.112, 5.5], [-2.977, 3.035, 5.5], [-7.582, 3.035, 5.5], [-2.977, 6.073, 5.5], [-7.582, 6.073, 5.5], [-2.367, 1.516, 6.459], [-6.971, 1.516, 6.459], [-2.367, 4.554, 6.459], [-6.971, 4.554, 6.459], [-2.367, 7.593, 6.459], [-6.971, 7.593, 6.459], [-1.298, 9.113, 7.314], [-5.902, 9.113, 7.314], [-1.298, 3.036, 7.314], [-5.902, 3.036, 7.314], [-1.298, 6.074, 7.314], [-5.902, 6.074, 7.314], [-3.661, 1.518, 7.907], [-8.266, 1.518, 7.907], [-3.661, 4.556, 7.907], [-8.266, 4.556, 7.907], [-3.661, 7.594, 7.907], [-8.266, 7.594, 7.907], [-9.207, 9.114, 8.783], [-4.603, 9.114, 8.783], [-9.207, 3.037, 8.783], [-4.603, 3.037, 8.783], [-9.207, 6.076, 8.783], [-4.603, 6.076, 8.783], [-0.908, 1.519, 9.692], [-5.513, 1.519, 9.692], [-0.908, 4.557, 9.692], [-5.513, 4.557, 9.692], [-0.908, 7.596, 9.692], [-5.513, 7.596, 9.692], [-3.243, -0.001, 10.255], [-7.847, 0.002, 10.251], [-3.243, 3.042, 10.257], [-7.848, 3.039, 10.252], [-3.243, 6.077, 10.259], [-7.845, 6.073, 10.246], [-2.289, 1.52, 11.098], [-6.889, 1.523, 11.09], [-2.286, 4.559, 11.106], [-6.89, 4.559, 11.095], [-2.289, 7.597, 11.104], [-6.887, 7.595, 11.087], [-1.32, 9.116, 11.971], [-5.929, 9.122, 11.961], [-1.323, 3.031, 11.977], [-5.923, 3.04, 11.959], [-1.324, 6.078, 11.979], [-5.921, 6.079, 11.954], [-3.56, 1.534, 12.639], [-8.145, 1.516, 12.642], [-3.562, 4.578, 12.658], [-8.154, 4.544, 12.644], [-3.55, 7.612, 12.663], [-8.154, 7.576, 12.615], [-0.001, 9.097, 13.386], [-4.65, 9.139, 13.411], [-0.023, 3.021, 13.416], [-4.643, 3.067, 13.409], [-0.022, 6.057, 13.414], [-4.654, 6.102, 13.421], [-0.735, 1.479, 14.358], [-5.38, 1.561, 14.347], [-0.788, 4.53, 14.329], [-5.454, 4.582, 14.316], [-0.704, 7.592, 14.358], [-5.442, 7.622, 14.304], [-6.637, 7.208, 16.662], [-5.999, 4.76, 16.605], [-5.409, 11.419, 16.658], [-4.782, 9.009, 16.74], [-9.092, 7.808, 16.651], [-8.438, 5.386, 16.706], [-7.848, 2.957, 16.693], [-7.272, 9.63, 16.703], [-11.576, 8.436, 16.704], [-10.948, 6.003, 16.716], [-10.305, 3.6, 16.683], [-9.707, 10.274, 16.626], [-4.144, 6.598, 16.712], [-12.749, 4.17, 16.687], [-12.173, 10.868, 16.697], [-6.187, 8.588, 18.722], [-5.572, 6.152, 18.69], [-4.956, 3.727, 18.684], [-4.336, 10.425, 18.724], [-8.655, 9.214, 18.692], [-8.019, 6.79, 18.703], [-7.384, 4.347, 18.706], [-6.784, 11.025, 18.714], [-11.076, 9.819, 18.701], [-10.468, 7.388, 18.713], [-9.85, 4.959, 18.721], [-9.248, 11.64, 18.699], [-12.929, 7.989, 18.741], [-12.318, 5.555, 18.73], [-11.691, 3.132, 18.712], [-5.72, 9.987, 20.75], [-5.106, 7.556, 20.75], [-4.492, 5.126, 20.75], [-3.878, 2.695, 20.75], [-8.175, 10.594, 20.75], [-7.562, 8.164, 20.75], [-6.948, 5.733, 20.75], [-6.334, 3.303, 20.75], [-10.631, 11.202, 20.75], [-10.017, 8.772, 20.75], [-9.403, 6.341, 20.75], [-8.789, 3.91, 20.75], [-12.473, 9.379, 20.75], [-11.859, 6.949, 20.75], [-11.245, 4.518, 20.75], [-6.538, 7.151, 22.806], [-5.924, 4.721, 22.806], [-5.31, 11.405, 22.806], [-4.697, 8.974, 22.806], [-8.994, 7.759, 22.806], [-8.38, 5.328, 22.806], [-7.766, 2.898, 22.806], [-7.152, 9.582, 22.806], [-11.45, 8.366, 22.806], [-10.836, 5.936, 22.806], [-10.222, 3.505, 22.806], [-9.608, 10.189, 22.806], [-4.083, 6.544, 22.806], [-12.677, 4.113, 22.806], [-12.064, 10.797, 22.806]]}, "structure_relaxed_by_DFT": {"cell_angstrom": [[0.0, 9.115, 0.0], [-9.209, 0.0, 0.0], [0.0, 0.0, 28.306]], "elements": ["F", "F", "F", "F", "F", "F", "Mg", "Mg", "Mg", "Mg", "Mg", "Mg", "F", "F", "F", "F", "F", "F", "F", "F", "F", "F", "F", "F", "Mg", "Mg", "Mg", "Mg", "Mg", "Mg", "F", "F", "F", "F", "F", "F", "F", "F", "F", "F", "F", "F", "Mg", "Mg", "Mg", "Mg", "Mg", "Mg", "F", "F", "F", "F", "F", "F", "F", "F", "F", "F", "F", "F", "Mg", "Mg", "Mg", "Mg", "Mg", "Mg", "F", "F", "F", "F", "F", "F", "Cu", "Cu", "Cu", "Cu", "Cu", "Cu", "Cu", "Cu", "Cu", "Cu", "Cu", "Cu", "Cu", "Cu", "Cu", "Cu", "Cu", "Cu", "Cu", "Cu", "Cu", "Cu", "Cu", "Cu", "Cu", "Cu", "Cu", "Cu", "Cu", "Cu", "Cu", "Cu", "Cu", "Cu", "Cu", "Cu", "Cu", "Cu", "Cu", "Cu", "Cu", "Cu", "Cu", "Cu", "Cu", "Cu", "Cu", "Cu", "Cu", "Cu", "Cu", "Cu", "Cu", "Cu", "Cu", "Cu", "Cu", "Cu", "Cu", "Cu"], "positions_angstrom": [[-2.977, 9.112, 5.5], [-7.582, 9.112, 5.5], [-2.977, 3.035, 5.5], [-7.582, 3.035, 5.5], [-2.977, 6.073, 5.5], [-7.582, 6.073, 5.5], [-2.367, 1.516, 6.459], [-6.971, 1.516, 6.459], [-2.367, 4.554, 6.459], [-6.971, 4.554, 6.459], [-2.367, 7.593, 6.459], [-6.971, 7.593, 6.459], [-1.298, 9.113, 7.314], [-5.902, 9.113, 7.314], [-1.298, 3.036, 7.314], [-5.902, 3.036, 7.314], [-1.298, 6.074, 7.314], [-5.902, 6.074, 7.314], [-3.661, 1.518, 7.907], [-8.266, 1.518, 7.907], [-3.661, 4.556, 7.907], [-8.266, 4.556, 7.907], [-3.661, 7.594, 7.907], [-8.266, 7.594, 7.907], [-9.207, 9.114, 8.783], [-4.603, 9.114, 8.783], [-9.207, 3.037, 8.783], [-4.603, 3.037, 8.783], [-9.207, 6.076, 8.783], [-4.603, 6.076, 8.783], [-0.908, 1.519, 9.692], [-5.513, 1.519, 9.692], [-0.908, 4.557, 9.692], [-5.513, 4.557, 9.692], [-0.908, 7.596, 9.692], [-5.513, 7.596, 9.692], [-3.231, -0.001, 10.23], [-7.833, -0.001, 10.219], [-3.231, 3.039, 10.232], [-7.833, 3.037, 10.218], [-3.23, 6.075, 10.232], [-7.832, 6.075, 10.216], [-2.293, 1.517, 11.116], [-6.887, 1.52, 11.099], [-2.288, 4.556, 11.121], [-6.89, 4.557, 11.1], [-2.291, 7.594, 11.12], [-6.886, 7.594, 11.101], [-1.321, 9.114, 11.955], [-5.922, 9.119, 11.933], [-1.323, 3.032, 11.959], [-5.921, 3.04, 11.931], [-1.323, 6.076, 11.962], [-5.918, 6.074, 11.926], [-3.574, 1.525, 12.63], [-8.168, 1.511, 12.596], [-3.578, 4.566, 12.634], [-8.172, 4.547, 12.594], [-3.575, 7.605, 12.634], [-8.172, 7.581, 12.589], [-0.01, 9.098, 13.396], [-4.667, 9.126, 13.427], [-0.019, 3.022, 13.408], [-4.659, 3.053, 13.418], [-0.021, 6.061, 13.416], [-4.666, 6.089, 13.421], [-0.763, 1.492, 14.31], [-5.473, 1.545, 14.269], [-0.777, 4.533, 14.296], [-5.498, 4.571, 14.261], [-0.758, 7.591, 14.306], [-5.506, 7.603, 14.242], [-6.638, 7.209, 16.644], [-6.023, 4.765, 16.605], [-5.404, 11.434, 16.665], [-4.772, 9.019, 16.724], [-9.084, 7.812, 16.657], [-8.454, 5.388, 16.703], [-7.852, 2.956, 16.704], [-7.259, 9.633, 16.686], [-11.568, 8.432, 16.677], [-10.952, 5.998, 16.697], [-10.318, 3.584, 16.681], [-9.699, 10.263, 16.639], [-4.155, 6.6, 16.707], [-12.762, 4.172, 16.68], [-12.169, 10.865, 16.675], [-6.182, 8.592, 18.697], [-5.574, 6.16, 18.676], [-4.959, 3.737, 18.677], [-4.337, 10.427, 18.708], [-8.649, 9.213, 18.684], [-8.02, 6.787, 18.692], [-7.391, 4.349, 18.696], [-6.786, 11.024, 18.7], [-11.084, 9.818, 18.683], [-10.472, 7.389, 18.692], [-9.859, 4.959, 18.703], [-9.254, 11.641, 18.693], [-12.929, 7.989, 18.72], [-12.319, 5.555, 18.712], [-11.7, 3.131, 18.695], [-5.72, 9.984, 20.728], [-5.106, 7.554, 20.728], [-4.492, 5.123, 20.728], [-3.878, 2.693, 20.728], [-8.175, 10.592, 20.728], [-7.561, 8.161, 20.728], [-6.947, 5.731, 20.728], [-6.334, 3.3, 20.728], [-10.631, 11.2, 20.728], [-10.017, 8.769, 20.728], [-9.403, 6.338, 20.728], [-8.789, 3.908, 20.728], [-12.472, 9.377, 20.728], [-11.859, 6.946, 20.728], [-11.245, 4.516, 20.728], [-6.538, 7.149, 22.784], [-5.924, 4.718, 22.784], [-5.31, 11.402, 22.784], [-4.696, 8.972, 22.784], [-8.994, 7.756, 22.784], [-8.38, 5.326, 22.784], [-7.766, 2.895, 22.784], [-7.152, 9.579, 22.784], [-11.449, 8.364, 22.784], [-10.836, 5.933, 22.784], [-10.222, 3.503, 22.784], [-9.608, 10.187, 22.784], [-4.082, 6.541, 22.784], [-12.677, 4.11, 22.784], [-12.063, 10.794, 22.784]]}, "run_times": ["search of a film's placings with PET-MAD (132 atoms): 75 s on 16 vCPUs (AMD EPYC).", "r²SCAN+rVV10 relaxation of a slab, 5 runs (60 to 132 atoms): 32 to 393 s each on 16 vCPUs (AMD EPYC, Intel Xeon).", "r²SCAN+rVV10 levels of a slab (132 atoms): 311 s on 16 vCPUs (Intel Xeon)."]}